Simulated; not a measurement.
{"property": "core-level binding energies and their shifts (XPS)", "surface": "dried amorphous SiO₂, with strained, exposed Si and 1.4 free OH per nm²", "species": "SiMe3(OEt) (ethoxytrimethylsilane), adsorbed whole. Its O is bonded to 1 Si of the surface.", "structure_from": "r²SCAN+rVV10 in our DFT code relaxed it, after a search with a learned potential. It's the lowest structure found in which the adsorbate stays whole, and its reactions, which may lead lower, weren't searched for.", "series": ["Core levels after adsorption of trimethylsilyl compounds, Me3SiX, on dried amorphous SiO₂, with strained, exposed Si and 1.4 free OH per nm², changing the group X", "Core levels after adsorption of SiMe3(OEt) on amorphous SiO₂, changing how the surface is ended"], "slab": "The slab was cut from a glass that the learned potential PET-MAD-S 1.6 quenched from the melt, and that r²SCAN+rVV10 relaxed to zero stress. Its lower part is held, and the cut bonds there are capped with H or OH. That potential chose which silanols to condense, and annealed the top, and r²SCAN+rVV10 then chose among several forms. Here its cell has 59 O, 30 Si, 22 H and 5 C in all, on 1.45 nm², which makes 0.69 of the added species per nm². This is one patch of 1.5 nm² of one glass, whose sites differ from each other and from other patches'. It has strained small rings, and hollows about 5 Å deep. Its two silanols are a vicinal pair, with no hydrogen bond. One top Si is strongly flattened, and may be unusually reactive. The clean face is metastable, as a rearranged form of a slab of 95 atoms lies about 2.4 eV lower in r²SCAN+rVV10.", "definition": "A binding energy is the energy that takes one electron out of that atom's core shell, with the other electrons relaxed and the nuclei held, as in the main line of an X-ray photoelectron spectrum (XPS). It counts from the clean face's vacuum level, with the substrate's own lines held where they are on the clean face, as spectra are aligned in practice. A measured spectrum counts from the sample's Fermi level, and so lies several eV lower, so it's the distances between the lines here, the substrate's included, that compare with one. A shift is this line less the other, so that a positive one is a higher binding energy. Its initial-state part is the change in the depth of the shell's Kohn–Sham level without a hole, and its final-state part is the rest, which is negative where the hole is better screened. Satellites, multiplets and vibrations are left out.", "method": "Plane-wave PAW DFT in VASP 6.6.1, in r²SCAN, HSE06 and PBEsol, all on that one structure, with a cutoff of 450 eV, real-space projectors, Gaussian smearing of 0.05 eV, the Γ point, and the Coulomb kernel cut off across the vacuum. The PAW files are O, Si_GW, H and C. Each energy is the difference of two self-consistent total energies, with and without the hole (ΔSCF). The hole is spherical and has no spin, and the rest of the core is frozen. The runs have no spin. The electron leaves the slab. Our own classical correction turns the thin slab, with a hole in every cell, into a thick solid with one hole. It treats the hole as a charge in a layered dielectric (after Komsa and Pasquarello, Phys. Rev. Lett. 110, 095505, 2013), whose permittivity is the slab's own answer to a field in r²SCAN. With a hole the bands' fillings are held, with few or no empty bands, so VASP's warnings of too few bands and of their order are expected. The energy is minimised until a step gains under 3 meV, or for at most 16 steps (twice, if those still gain over 30), in PBEsol from the ground state's orbitals, and then in each other functional from the last one's. That aims at the state which grows out of the ground state, though where the hole pulls an empty level down, electrons can drift into it. Charges are Bader's, from critic2, and count the hole's own. They're only a rough guide to a shift, since a hole makes its atom's basin swell, and the border between two atoms of one element moves easily. So a species' gain of Bader electrons overstates what the hole draws from the slab, most of all where its atom is bonded to the surface. A bond here is a distance within about 0.4 Å of the sum of two covalent radii.", "scale": "The calculation gives only differences, so each functional is made to match one measured line of each element, which no shift depends on: Si 2p3/2 at 107.1 eV in SiH4 gas (our estimate from the 107.3 eV that Ozaki et al., 2016 give for Si 2p, which we take for the doublet's centre); O 1s at 539.9 eV in H2O gas (as given by Ozaki et al., 2016); C 1s at 290.84 eV in CH4 gas (as given by Wang and Chong, 2025).", "known_errors": "Our lab check was on OH, water and small molecules on oxides, half of them on TiO₂. r²SCAN missed 14 measured shifts between two lines of one element in one sample by 0.30 eV on average, or 11% of their mean size (HSE06 by 0.31 eV and PBEsol by 0.29 eV), and by 1.1 at most, and had the right sign in 14 of the 14 of 0.2 eV or more. It missed 4 distances between lines of unlike elements by 0.34 eV on average, or 0.16% (HSE06 by 0.26 eV and PBEsol by 0.53 eV), and by 0.5 at most. That met our own marks. It had no case like this one, with such a species on this sort of substrate, so these values' errors may be larger. On the molecules by which we chose the PAW files, r²SCAN's shifts differed on average from those of all-electron PySCF, whose whole core relaxes, by 0.18 eV for Si (7%; 6 molecules; 0.11 eV in the final-state part alone), 0.03 eV for O (2%; 8 molecules; 0.05 eV in the final-state part alone) and 0.05 eV for C (1%; 10 molecules; 0.03 eV in the final-state part alone). In tests on a few insulators and semiconductors, a line moved by 0.03 eV on average and 0.16 at most with the holes twice as far apart, at the same coverage (21 holes, in PBEsol); by 0.03 eV on average and 0.10 at most with a thicker slab (9 holes, in PBEsol); by 0.01 eV on average and 0.08 at most with a finer k-mesh (15 holes, in PBEsol); by 0.03 eV on average and 0.13 at most with a cutoff of 600 eV and exact projectors (9 holes, in r²SCAN). Between our thin slabs of one compound, the distance of the substrate's own lines from each other varies by up to about 0.4 eV (0.7 in SrTiO₃). No shift of a surface species from a free molecule was checked against measurements, and such a one also has the error of the face's vacuum level. The lines are for this coverage, and include the field of the species in the other cells. In three PBEsol tests outside metals, a quarter of the coverage moved a line by 0.14 to 0.37 eV, or 14 to 27% of the species' change to the vacuum level. A line also depends on its structure: bonds 0.02 Å shorter moved one molecule's Hf 4f by 0.22 eV.", "substrate": {"about": "Its own lines are of a hole on one atom near the clean slab's middle, which is only 5 Å under its outermost atoms, moved by their initial-state shifts to the mean of that element's atoms there.", "binding_energy_eV": {"Si 2p3/2": {"r²SCAN": 108.81, "HSE06": 108.85, "PBEsol": 108.57}, "O 1s": {"r²SCAN": 538.17, "HSE06": 538.16, "PBEsol": 538.18}}, "standard_deviation_of_those_atoms'_levels_in_r²SCAN_eV": {"Si": 0.18, "O": 0.16}, "electronic_permittivity_in_the_slab's_middle_in_r²SCAN": 2.3, "change_of_the_vacuum_level_from_the_clean_face's_in_r²SCAN_eV": -1.18}, "lines": [{"line": "Si 2p3/2", "atom": "Si1", "which_is": "Si in SiMe3(OEt), bonded to O and 3 C", "atoms_like_it_with_itself": 1, "bond_lengths_ang": {"O": [1.75], "C": [1.84, 1.86, 1.86]}, "height_over_the_clean_face's_outermost_heavy_atom_ang": 1.3, "binding_energy_eV": {"r²SCAN": 107.54, "HSE06": 107.58, "PBEsol": 107.46}, "shifts": [{"from": "the substrate's own line", "eV": {"r²SCAN": -1.28, "HSE06": -1.27, "PBEsol": -1.11}, "initial-state_part_in_r²SCAN_eV": -1.02, "final-state_part_in_r²SCAN_eV": -0.26}, {"from": "free SiMe3(OEt)'s Si bonded to O and 3 C", "eV": {"r²SCAN": 1.29, "HSE06": 1.31, "PBEsol": 1.23}, "initial-state_part_in_r²SCAN_eV": 1.94, "final-state_part_in_r²SCAN_eV": -0.65}], "in_r²SCAN": {"bader_charge_without_and_with_the_hole_e": [2.86, 2.05], "species'_gain_of_bader_electrons_with_the_hole": 0.08, "correction_for_the_hole's_images_already_included_eV": 2.47}}, {"line": "O 1s", "atom": "O2", "which_is": "O in SiMe3(OEt), bonded to C and Si, and to Si of the surface", "atoms_like_it_with_itself": 1, "bond_lengths_ang": {"C": [1.49], "Si": [1.75], "surface Si": [1.81]}, "height_over_the_clean_face's_outermost_heavy_atom_ang": 0.1, "binding_energy_eV": {"r²SCAN": 539.59, "HSE06": 539.59, "PBEsol": 539.61}, "shifts": [{"from": "the substrate's own line", "eV": {"r²SCAN": 1.42, "HSE06": 1.43, "PBEsol": 1.43}, "initial-state_part_in_r²SCAN_eV": 1.79, "final-state_part_in_r²SCAN_eV": -0.37}, {"from": "free SiMe3(OEt)'s O bonded to C and Si", "eV": {"r²SCAN": 2.25, "HSE06": 2.29, "PBEsol": 2.18}, "initial-state_part_in_r²SCAN_eV": 3.22, "final-state_part_in_r²SCAN_eV": -0.97}], "in_r²SCAN": {"bader_charge_without_and_with_the_hole_e": [-1.44, -0.85], "species'_gain_of_bader_electrons_with_the_hole": 0.12, "correction_for_the_hole's_images_already_included_eV": 2.36}}, {"line": "C 1s", "atom": "C3", "which_is": "C in SiMe3(OEt), bonded to 3 H and Si", "atoms_like_it_with_itself": 1, "bond_lengths_ang": {"H": [1.09, 1.09, 1.09], "Si": [1.84]}, "height_over_the_clean_face's_outermost_heavy_atom_ang": 0.5, "binding_energy_eV": {"r²SCAN": 289.9, "HSE06": 289.94, "PBEsol": 289.92}, "shifts": [{"from": "free SiMe3(OEt)'s C bonded to 3 H and Si (the one at 289.72 eV in r²SCAN, 1.86 Å from its heavy neighbour)", "eV": {"r²SCAN": 0.18, "HSE06": 0.2, "PBEsol": 0.15}, "initial-state_part_in_r²SCAN_eV": 0.96, "final-state_part_in_r²SCAN_eV": -0.78}], "in_r²SCAN": {"bader_charge_without_and_with_the_hole_e": [-0.78, -1.43], "species'_gain_of_bader_electrons_with_the_hole": 0.07, "correction_for_the_hole's_images_already_included_eV": 2.41}}, {"line": "C 1s", "atom": "C4", "which_is": "C in SiMe3(OEt), bonded to 3 H and Si", "atoms_like_it_with_itself": 2, "bond_lengths_ang": {"H": [1.09, 1.09, 1.09], "Si": [1.86]}, "height_over_the_clean_face's_outermost_heavy_atom_ang": 2.2, "binding_energy_eV": {"r²SCAN": 290.59, "HSE06": 290.63, "PBEsol": 290.58}, "shifts": [{"from": "free SiMe3(OEt)'s C bonded to 3 H and Si", "eV": {"r²SCAN": 0.81, "HSE06": 0.82, "PBEsol": 0.74}, "initial-state_part_in_r²SCAN_eV": 1.41, "final-state_part_in_r²SCAN_eV": -0.6}], "in_r²SCAN": {"bader_charge_without_and_with_the_hole_e": [-0.78, -1.42], "species'_gain_of_bader_electrons_with_the_hole": 0.06, "range_of_the_like_atoms'_initial-state_shifts_from_this_one_eV": [0.0, 0.15], "correction_for_the_hole's_images_already_included_eV": 2.55}}, {"line": "C 1s", "atom": "C5", "which_is": "C in SiMe3(OEt), bonded to 2 H, O and C", "atoms_like_it_with_itself": 1, "bond_lengths_ang": {"H": [1.09, 1.09], "O": [1.49], "C": [1.5]}, "height_over_the_clean_face's_outermost_heavy_atom_ang": 0.5, "binding_energy_eV": {"r²SCAN": 292.97, "HSE06": 293.05, "PBEsol": 292.86}, "shifts": [{"from": "free SiMe3(OEt)'s C bonded to 2 H, O and C", "eV": {"r²SCAN": 0.93, "HSE06": 0.99, "PBEsol": 0.84}, "initial-state_part_in_r²SCAN_eV": 1.71, "final-state_part_in_r²SCAN_eV": -0.78}], "in_r²SCAN": {"bader_charge_without_and_with_the_hole_e": [0.36, -0.63], "species'_gain_of_bader_electrons_with_the_hole": 0.1, "correction_for_the_hole's_images_already_included_eV": 2.38}}, {"line": "C 1s", "atom": "C6", "which_is": "C in SiMe3(OEt), bonded to 3 H and C", "atoms_like_it_with_itself": 1, "bond_lengths_ang": {"H": [1.09, 1.09, 1.09], "C": [1.5]}, "height_over_the_clean_face's_outermost_heavy_atom_ang": 0.1, "binding_energy_eV": {"r²SCAN": 291.05, "HSE06": 291.07, "PBEsol": 290.98}, "shifts": [{"from": "free SiMe3(OEt)'s C bonded to 3 H and C", "eV": {"r²SCAN": 0.54, "HSE06": 0.55, "PBEsol": 0.45}, "initial-state_part_in_r²SCAN_eV": 1.35, "final-state_part_in_r²SCAN_eV": -0.81}], "in_r²SCAN": {"bader_charge_without_and_with_the_hole_e": [0.04, -1.11], "species'_gain_of_bader_electrons_with_the_hole": 0.07, "correction_for_the_hole's_images_already_included_eV": 2.35}}, {"line": "Si 2p3/2", "atom": "Si7", "which_is": "surface Si bonded to 4 O, and to O of the species", "atoms_like_it_with_itself": 1, "bond_lengths_ang": {"O": [1.7, 1.72, 1.73, 1.75], "species O": [1.81]}, "height_over_the_clean_face's_outermost_heavy_atom_ang": -1.5, "binding_energy_eV": {"r²SCAN": 109.33, "HSE06": 109.4, "PBEsol": 109.05}, "shifts": [{"from": "the substrate's own line", "eV": {"r²SCAN": 0.52, "HSE06": 0.55, "PBEsol": 0.48}, "initial-state_part_in_r²SCAN_eV": 0.81, "final-state_part_in_r²SCAN_eV": -0.29}], "in_r²SCAN": {"bader_charge_without_and_with_the_hole_e": [3.23, 3.35], "correction_for_the_hole's_images_already_included_eV": 2.22}}], "agreement_of_the_functionals": {"shifts_whose_sign_they_agree_on": 9, "shifts_whose_sign_they_disagree_on": 0, "their_mean_span": "0.09 eV, or 9% of the shifts' mean size"}, "clean_face's_top_atoms'_binding_energies_in_r²SCAN_eV": ["O bonded to H and Si, 0.3 Å deep: 538.64", "Si bonded to 4 O, 1.1 Å deep: 109.34", "O bonded to 2 Si, 1.6 Å deep: 537.91"], "structure": {"about": "In Å, with z along the outward normal. The atoms with lines are numbered, and the rest of the species and the slab's nearest atoms follow.", "cell_ang": [[12.048, 0.0, 0.0], [-0.184, 12.041, 0.0], [0.0, 0.0, 24.0]], "atoms": ["Si1 0.00 0.00 0.00", "O2 0.42 1.19 -1.21", "C3 -0.36 -1.61 -0.82", "C4 -1.44 0.75 0.90", "C5 1.26 2.35 -0.82", "C6 2.69 2.14 -1.25", "Si7 -0.36 1.31 -2.84", "H -1.77 0.09 1.71", "H -1.20 1.72 1.33", "H -2.28 0.89 0.22", "C 1.49 -0.18 1.10", "H 1.81 0.73 1.61", "H 2.34 -0.59 0.55", "H 1.23 -0.91 1.88", "H -1.15 -1.54 -1.57", "H 0.53 -2.01 -1.29", "H -0.69 -2.32 -0.06", "H 3.13 1.26 -0.78", "H 2.74 2.02 -2.33", "H 3.27 3.02 -0.98", "H 1.16 2.45 0.26", "H 0.81 3.22 -1.29", "O 0.66 2.29 -3.77", "O -1.12 2.78 -2.35", "O 0.54 -0.08 -3.34", "O -1.89 0.47 -2.68", "O 2.52 -3.47 -1.85", "O -1.71 1.77 -5.21", "O 2.78 0.62 -4.75", "O -2.20 -4.35 -1.67", "Si -2.46 3.57 -2.64", "Si 0.70 3.02 -5.19", "O 2.45 -6.06 -1.34", "O 4.36 2.72 -4.94", "H 3.34 -5.88 -1.04", "Si -3.49 0.84 -2.90", "Si 1.73 -0.55 -4.33", "O 2.68 -1.74 -3.72", "Si 4.30 1.08 -5.04", "O -3.65 2.40 -2.34", "O 0.18 -5.17 -2.10", "Si 1.77 -4.91 -2.28", "O -1.53 -0.86 -5.13", "H -3.14 -4.27 -1.87", "O 5.28 0.40 -3.94", "Si -2.48 0.38 -5.51"]}, "run_times": ["the ground state of a slab in VASP, in PBEsol and then r²SCAN and then HSE06, with its answer to a field (116 atoms): 1,278 s on 16 vCPUs (Intel Xeon).", "a core hole of a slab in VASP, in PBEsol and then r²SCAN and then HSE06, 7 runs (116 atoms): 457 to 708 s each on 16 vCPUs (AMD EPYC, Intel Xeon)."]}